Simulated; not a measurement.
{"formula": "Ba2SiN2", "space_group": "Cmce", "property": "lattice thermal conductivity", "of": {"temperature_K": 300}, "method": {"name": "the phonons' Boltzmann equation with three-phonon, four-phonon and isotope scattering but none by electrons, and wave-like tunnelling between branches, on forces from r²SCAN", "program": "The DFT code, phono3py 4.13 and FourPhonon 1.3, with our own scripts for the force constants", "known_error": "In our test of r²SCAN near 300 K on 44 crystals that are bonded in three dimensions, it lay typically 13% above single crystals' measured values and 50% above polycrystals', and one in ten was off by a factor of 2. None of those was a metal or a magnet, or held hydrogen."}, "notes": ["The crystal is taken as perfectly ordered, and any mixing of its elements on one kind of site, as in a solid solution, would usually lower the conductivity, and greatly if their masses differ widely.", "The conductivity is a mean over directions, for the perfect lattice as it is at 0 K, whether or not that survives to this temperature.", "The force constants were fitted to the forces in 70 randomly displaced supercells, without the long-range forces of Born charges, which need a gap.", "In r²SCAN the crystal has no gap, or one of under 0.1 eV. Heat that electrons carry, which is most of a good metal's, is left out, and so is their scattering of phonons. In our test, InAs, InSb and black phosphorus, whose calculated gaps are under 0.1 eV, came within 13% of their measured conductivities. Cu, TiC and θ-TaN came within 15% of the lattice's part in published calculations that have that scattering, but W was 4 times as high. Al was about 2 to 3.5 times as high as published even without it. TiN, HfN, TaC and NbC, which were checked for their high values, were 4 to 9 times as high as published lattice parts.", "The strongest bonds set the cubic forces' share, which says little of a loosely held atom.", "The carriers' medians are weighted by the heat that each mode carries, and that of the free path needn't be the product of the other two. These medians follow whichever modes still carry the heat, so more scattering can raise them.", "Branches are counted from the lowest at each wavevector.", "The phonons' mesh has 270 wavevectors, and a listed mode's share of the heat is that of all its equivalent wavevectors together. The modes nearest Γ also stand for the longer waves that the mesh misses, so their shares, and those of the lowest frequencies, depend on the mesh.", "Tunnelling between branches is in the conductivity, and is left out of the shares of the heat and of the medians.", "An element's sites are numbered in the order in which the structure lists them.", "The heat capacity and the diffusivity too are the vibrations' alone.", "The supercells' electrons are smeared by 0.2 eV, which weakens any anomaly that comes from the Fermi surface.", "Wavevectors q are in the reciprocal axes of the conventional cell."], "caution": "The crystal's structure or ground state is in some doubt; see the notes after the results.", "values": {"conductivity_W_per_m_K": 1.8, "conductivity_by_axis_W_per_m_K": {"a": 2.1, "b": 1.8, "c": 1.4}, "isotopically_pure_conductivity_W_per_m_K": 1.8, "conductivity_in_100_nm_grains_W_per_m_K": 1.5, "conductivity_by_axis_within_one_100_nm_grain_W_per_m_K": {"a": 1.8, "b": 1.4, "c": 1.2}, "frequency_below_which_heat_is_carried_in_100_nm_grains_cm-1": {"50%": 48, "90%": 223}, "percent_of_heat_by_the_lowest_three_branches_in_100_nm_grains": 44, "lattice_thermal_diffusivity_mm2_per_s": 1.1, "isochoric_heat_capacity_MJ_per_m3_K": 1.62, "heat_carriers": {"median_free_path_nm": 15, "median_speed_km_per_s": 2.0, "median_lifetime_ps": 6.7, "percent_of_heat_capacity_that_carries_half_the_heat": 1.4}, "frequency_below_which_heat_is_carried_cm-1": {"50%": 42, "90%": 210}, "percent_of_heat_by_frequency_cm-1": {"0 to 25": 23, "25 to 50": 39, "50 to 75": 13, "75 to 100": 6, "100 to 125": 2, "125 to 150": 1, "150 to 175": 2, "175 to 200": 3, "200 to 225": 4, "225 to 250": 3, "over 250": 5}, "percent_of_heat_by_branch": {"1": 20, "2": 20, "3": 12, "4": 8, "5": 9, "6": 1, "7 to 60": 30}, "modes_that_carry_the_most_heat": [{"branch": 2, "at": "q = (1/9, 0, 0)", "equivalent_wavevectors": 2, "frequency_cm-1": 13, "speed_km_per_s": 2.2, "lifetime_ps": 110, "percent_of_heat": 3.7}, {"branch": 3, "at": "q = (1/9, 1/5, 0)", "equivalent_wavevectors": 4, "frequency_cm-1": 35, "speed_km_per_s": 3.9, "lifetime_ps": 17, "percent_of_heat": 3.2}, {"branch": 2, "at": "q = (0, 1/5, 0)", "equivalent_wavevectors": 2, "frequency_cm-1": 12, "speed_km_per_s": 2.1, "lifetime_ps": 110, "percent_of_heat": 3.0}, {"branch": 5, "at": "q = (1/9, 1/5, 1/3)", "equivalent_wavevectors": 8, "frequency_cm-1": 46, "speed_km_per_s": 3.4, "lifetime_ps": 9.1, "percent_of_heat": 3.0}, {"branch": 3, "at": "q = (0, 1/5, 0)", "equivalent_wavevectors": 2, "frequency_cm-1": 27, "speed_km_per_s": 4.3, "lifetime_ps": 21, "percent_of_heat": 2.5}, {"branch": 4, "at": "q = (1/9, 0, 1/3)", "equivalent_wavevectors": 4, "frequency_cm-1": 38, "speed_km_per_s": 3.5, "lifetime_ps": 10, "percent_of_heat": 2.1}, {"branch": 1, "at": "q = (0, 1/5, 1/3)", "equivalent_wavevectors": 4, "frequency_cm-1": 17, "speed_km_per_s": 1.8, "lifetime_ps": 37, "percent_of_heat": 2.0}, {"branch": 1, "at": "q = (1/9, 0, 1/3)", "equivalent_wavevectors": 4, "frequency_cm-1": 23, "speed_km_per_s": 2.3, "lifetime_ps": 20, "percent_of_heat": 1.8}], "heat_capacity_weighted_anharmonic_linewidth_percent_of_frequency": 3.9, "cubic_forces_at_classical_thermal_displacements_percent_of_harmonic": 22, "four_phonon_percent_of_heat_carrying_phonons_scattering": 12, "tunnelling_percent_of_conductivity": 14}, "structure": {"cell": {"a": 5.867, "b": 11.624, "c": 12.768}, "sites": [["Ba", "8f", 0, 0.0541, 0.1421], ["Ba", "8f", 0, 0.1424, 0.5754], ["Si", "8f", 0, 0.2357, 0.3374], ["N", "8f", 0, 0.0904, 0.3623], ["N", "8f", 0, 0.1671, 0.9374]], "relaxed_in": "r²SCAN", "starting_structure": "a guess, made by putting other elements into a known structure and scaling its cell"}, "ground_state": {"method": "r²SCAN", "program": "dft", "energy_above_hull_meV_per_atom": 201, "magnetic_order": "none"}, "notes_on_the_results": {"notes": ["The conductivity would be 14% higher without four-phonon scattering, and 1% lower in the relaxation-time approximation.", "Our own correction for the longest sound waves, which phono3py's mesh samples poorly, gives 11% of the conductivity.", "The grains' walls are taken to scatter every phonon. The conductivity in grains includes 0.25 W/(m K) of tunnelling, which was calculated again with the walls' scattering added to the modes' widths. The values by axis within one grain include tunnelling.", "Tunnelling isn't calculated again for the mean values without four-phonon scattering and with one isotope of each element, but is held at 0.25 W/(m K).", "By the fitted force constants, the lowest optical mode at Γ is 31 cm⁻¹, moving the atoms mostly along a, with 79% of its kinetic energy on Ba (54% on Ba2 and 25% on Ba1) and 12% on N; and the lowest mode of the waves that double the cell, at q = (0, 0, 1/2), is 17 cm⁻¹, moving the atoms mostly along a, with 81% of its kinetic energy on Ba (44% on Ba2 and 37% on Ba1). Under 40 cm⁻¹ the fit can be off by tens of cm⁻¹, and can hide a weak instability. A mode can be low because its atoms are heavy, so these shares needn't show which atom is held most loosely.", "A separate calculation of its harmonic spectrum, by frozen waves, found no imaginary mode at its own wavevectors.", "The remaining notes are on the crystal's structure and ground state.", "The ground state's bands, in r²SCAN, touch or overlap only slightly, and that functional can close a real gap."]}, "run_times": {"this_property": ["Drawing of randomly displaced supercells: 2 s on 4 vCPUs (Intel Xeon).", "r²SCAN single point, 74 runs: from 20 s (60 atoms, 18 k-points) to 2.1 min (100 atoms, 36 k-points) on 16 vCPUs (AMD EPYC), summing to 56 min.", "phono3py and FourPhonon, phonon Boltzmann transport with three-phonon scattering and randomly sampled four-phonon processes, after a fit of force constants to given forces (20 atoms, 270 three-phonon q-points): 7.6 min on 16 vCPUs (AMD EPYC).", "Together these used 17 vCPU-hours."]}}